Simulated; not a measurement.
{"formula": "BaMn2As2", "space_group": "I4/mmm", "property": "the band gap in LAK, TASK, mTASK or HLE17, semilocal stand-ins for a hybrid", "method": {"name": "a meta-GGA made for gaps, starting from the crystal as relaxed in r²SCAN", "program": "VASP 6.6.1", "settings": {"functional": "LAK"}, "run_in": "LAK", "in_general": "Each meta-GGA is self-consistent on the ground state's structure and magnetic order, without spin–orbit coupling. Against measured gaps, our mean signed errors for s–p semiconductors and for insulators over 4.5 eV were: TASK +0.1 and −0.5 eV, mTASK +0.4 and +0.5, LAK −0.2 and −2.4, HLE17 −0.3 and −1.7, and r²SCAN −0.6 and −2.5. All were low for oxides with empty d shells, and TASK averaged −0.7 in oxides and fluorides. VASP gives the levels, and our own scripts find the band edges. Any check in GPAW calls Libxc through a wrapper of our own for LAK and HLE17, and makes some of its PAW files afresh."}, "structure": {"cell": {"a": 4.162, "c": 13.491}, "sites": [["Ba", "2a", 0, 0, 0], ["Mn", "4d", 0, 0.5, 0.25], ["As", "4e", 0, 0, 0.3593]], "relaxed_in": "r²SCAN", "starting_structure": "a calculated one from the Materials Project"}, "values": {"band_gap_in_LAK_in_eV": 0.64, "excess_of_the_least_direct_gap_over_the_band_gap_in_LAK_in_eV": 0.24}, "notes_on_the_results": {"notes": ["Band gap in LAK, by VASP, on the structure and in the magnetic order that r²SCAN gave: 0.64 eV, indirect, from Γ to a point near k = (0, 0, 0.67). The least direct gap is 0.88 eV, at Γ. Here k is in the reciprocal axes of the conventional cell.", "Band gap in r²SCAN itself, by our DFT code in the ground state: 0.59 eV, indirect, from Γ to a point near k = (0, 0, 0.65).", "Moments within atomic spheres in LAK: Mn 3.98 μB (r²SCAN has 3.94)."]}, "run_times": {"this_calculation": ["VASP, LAK ground state and band-edge search, including its r²SCAN start (5 atoms, 147 k-points, spin-polarised): 2.8 min on 16 vCPUs (Intel Xeon)."]}}